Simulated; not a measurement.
{"formula": "MgZn7Se8", "space_group": "F-43m", "property": "surface energy and band edges", "of": {"face": "(2 1 1)", "terminations": ["Zn4Se3 (out of Zn4Se4), with MgZn3Se4 at 1.18 Å beneath it as cut", "Se (out of Zn4Se4), with MgZn3Se4 at 1.13 Å beneath it as cut"]}, "method": {"name": "r²SCAN on a slab", "program": "dft"}, "notes": ["The cut shares one plane's atoms unevenly between the two sides, and a face that ends in a whole plane can have very different values.", "The cut breaks 10.0 Zn–Se (2.45 to 2.47 Å) and 1.3 Mg–Se (2.53 Å) bonds per nm², for the two new faces together.", "The slab's two sides differ, so its energy and stress are their means, and any pair of numbers is in the order of the terminations.", "The slab is bare and stoichiometric. A learned potential (PET-OMat) chose its cut.", "The remaining notes are on the crystal's structure and ground state.", "The gap in r²SCAN is typically 20 to 30% too narrow, by our tests."], "caution": "Some of these results are doubtful; see the notes after them.", "values": {"mean_surface_energy_J_per_m2": null, "ionisation_energy_eV": null, "electron_affinity_eV": null}, "structure": {"cell": {"a": 11.402}, "sites": [["Mg", "4a", 0, 0, 0], ["Zn", "4b", 0.5, 0.5, 0.5], ["Zn", "24g", 0, 0.25, 0.25], ["Se", "16e", 0.128, 0.128, 0.128], ["Se", "16e", 0.6251, 0.6251, 0.6251]], "relaxed_in": "r²SCAN", "starting_structure": "an ordered model of a disordered alloy, made by putting other elements into a structure from the Materials Project or the Crystallography Open Database and relaxing it with the learned potential PET-OMat", "slab": {"atoms": 128, "thickness_A": 18.6, "surface_cell": {"a": 8.06, "b": 19.75, "gamma": 90.0}}}, "ground_state": {"method": "r²SCAN", "program": "dft", "energy_above_hull_meV_per_atom": 9, "magnetic_order": "none"}, "notes_on_the_results": {"notes": ["As cut, the slab has an electric field inside, from a polar cut or from charge that passes between its sides, and it wasn't relaxed. Another termination of this face needn't have one. Such a field tilts a slab's levels, and makes its energy depend on its thickness. So its figures are unreliable, and none is given as a value."], "on_the_method": {"known_error": "None applies, since it gives no value."}}, "run_times": {"this_property": ["The learned potential PET-OMat, first guess at the structure, which DFT may not use (16 atoms): 13 s on 4 vCPUs (AMD EPYC).", "The learned potential PET-OMat, screening and relaxations of candidate slabs, 4 runs (at most 128 atoms): from 60 s (1 face) to 2.3 min (7 faces) on 16 vCPUs, summing to 5.7 min.", "r²SCAN single point, 16 runs: from 16 s (16 atoms, 66 k-points) to 13 min (128 atoms, 21 k-points, cell with vacuum) on 16 vCPUs (AMD EPYC), summing to 52 min.", "r²SCAN single point, 5 runs: from 19 s (16 atoms, 36 k-points) to 58 s (16 atoms, 90 k-points) on 4 vCPUs (AMD EPYC), summing to 2.6 min.", "r²SCAN relaxation in a fixed cell, 4 runs (4 k-points, cell with vacuum): from 15 s (32 atoms, 4 steps) to 48 s (80 atoms, 4 steps) on 16 vCPUs (AMD EPYC), summing to 1.9 min.", "r²SCAN single point with band energies, 2 runs (cell with vacuum): 41 s (48 atoms, 9 k-points, bands at 11 k-points) and 3.0 min (80 atoms, 6 k-points, bands at 14 k-points) on 16 vCPUs (AMD EPYC).", "r²SCAN single point with band energies (16 atoms, 3×3×3 k-mesh, bands at 1 k-point): 11 s on 4 vCPUs (AMD EPYC).", "HSE06 single point (16 atoms, 3×3×3 k-mesh): 15 s on 16 vCPUs (AMD EPYC).", "HSE06 single point, 2 runs (4 k-points, cell with vacuum): 6.5 min (32 atoms) and 42 min (48 atoms) on 16 vCPUs (AMD EPYC).", "Together these used 30 vCPU-hours.", "These runs were for 6 cuts of its faces together."]}}